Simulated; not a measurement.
{"formula": "BaSnS3", "space_group": "Cmcm", "property": "Bader charges", "method": {"name": "r²SCAN+rVV10, with Bader's analysis of the density", "program": "our DFT code", "known_error": "In our tests on over 100 crystals, our DFT code's and VASP's mean charges of an element differed by 0.01 e in the median, and by about 0.3 e at most, in perchlorates, where our DFT code's match a calculation with all the electrons."}, "notes": ["A Bader charge is not an oxidation state: in a salt it's usually smaller, and in an alloy it also counts how the atoms share the space.", "Our own script averages the atoms' charges, and gives any maximum of the density on a bond between two like atoms of a non-metal or metalloid to those atoms.", "The values leave out spin–orbit coupling."], "caution": "The crystal's structure or ground state is in some doubt; see the notes after the results.", "values": {"mean_charges_e": {"Ba": 1.47, "Sn": 1.68, "S": -1.05}, "mean_basin_volumes_Å3": {"Ba": 24.6, "Sn": 15.2, "S": 27.4}}, "structure": {"cell": {"a": 3.867, "b": 12.964, "c": 9.737}, "sites": [["Ba", "4c", 0, 0.2484, 0.25], ["Sn", "4a", 0, 0, 0], ["S", "4c", 0, 0.9379, 0.25], ["S", "8f", 0, 0.368, 0.539]], "relaxed_in": "r²SCAN+rVV10", "starting_structure": "a calculated one from the Alexandria database"}, "ground_state": {"method": "r²SCAN+rVV10", "program": "our DFT code", "energy_above_hull_meV_per_atom": 80, "magnetic_order": "none"}, "notes_on_the_results": {"notes": ["The remaining notes are on the crystal's structure and ground state.", "The crystal lies 80 meV per atom above another structure of this formula, one from the Materials Project in space group Pnma.", "In r²SCAN+rVV10, a gap as narrow as this crystal's is often half the real one, or less."]}, "run_times": {"this_property": ["Our DFT code, r²SCAN+rVV10 single point with Bader charges (10 atoms, 160 k-points): 27 s on 4 vCPUs (Intel Xeon)."]}}